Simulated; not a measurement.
{"formula": "Sc2O(TeO3)2", "space_group": "C2/c", "property": "dielectric response", "method": {"name": "r²SCAN perturbation theory, at 0 K", "program": "dft"}, "notes": ["The indices and the reflectance, at normal incidence, hold well below the gap and above the vibrations, and the polarisability is by Clausius and Mossotti's relation. A single permittivity is a mean over directions, and the single index and the reflectance follow from the mean electronic permittivity. The principal indices are listed lowest first, and the birefringence is their spread.", "Tensors have x along a and y in the plane of a and b, and a Born tensor is that of the atom at its site's listed position, with a row for each direction of the field. An element's sites are numbered in the structure's order.", "The listed frequencies are harmonic, at Γ and transverse, with each degenerate set given once, and a negative one is imaginary. Stability away from Γ wasn't calculated.", "The values leave out spin–orbit coupling.", "The remaining notes are on the crystal's structure and ground state.", "The gap in r²SCAN is typically 20 to 30% too narrow, by our tests."], "caution": "Some of these results are doubtful; see the notes after them.", "structure": {"cell": {"a": 9.273, "b": 8.039, "c": 9.933, "beta": 115.13}, "sites": [["Sc", "8f", 0.131, 0.0734, 0.4396], ["Te", "8f", 0.2154, 0.2549, 0.8009], ["O", "4e", 0, 0.9455, 0.25], ["O", "8f", 0.0992, 0.118, 0.0732], ["O", "8f", 0.1942, 0.4296, 0.0786], ["O", "8f", 0.2209, 0.2846, 0.3563]], "relaxed_in": "r²SCAN", "starting_structure": "a calculated one from the Alexandria database"}, "values": {"static_permittivity": null, "electronic_permittivity": 4.01, "ionic_permittivity": null, "refractive_index": 2.0, "principal_refractive_indices": [1.97, 1.999, 2.035], "birefringence": 0.065, "reflectance_below_the_gap": 0.111, "electronic_polarisability_Å3_per_formula_unit": 20.0, "static_permittivity_tensor": null, "electronic_permittivity_tensor": [[3.94, 0, -0.11], [0, 3.99, 0], [-0.11, 0, 4.09]], "born_charges_e": [{"site": "Sc", "mean": 4.01, "tensor": [[3.92, 0.12, -0.29], [-0.31, 3.98, 0.73], [-0.39, 0.27, 4.12]]}, {"site": "Te", "mean": 3.82, "tensor": [[3.76, 1.79, 0.04], [1.6, 3.75, 0.44], [0.14, 0.65, 3.94]]}, {"site": "O1", "mean": -2.75, "tensor": [[-2.58, 0, -0.56], [0, -2.92, 0], [-1.0, 0, -2.76]]}, {"site": "O2", "mean": -2.4, "tensor": [[-2.93, -0.67, -0.61], [-1.4, -2.1, -1.1], [-0.41, -0.98, -2.16]]}, {"site": "O3", "mean": -1.86, "tensor": [[-1.6, -0.82, 0.32], [-0.42, -2.28, 0.32], [0.06, 0.4, -1.7]]}, {"site": "O4", "mean": -2.19, "tensor": [[-1.86, -0.45, 0.83], [-0.57, -1.9, -0.31], [1.1, -0.43, -2.82]]}], "infrared_active_frequencies_cm-1": [-52, 94, 96, 118, 143, 165, 196, 230, 235, 248, 250, 279, 304, 326, 336, 338, 352, 384, 395, 416, 471, 483, 528, 578, 591, 605, 609, 630, 742, 753], "permittivity_that_each_adds": null, "other_optical_frequencies_cm-1": [-23, 67, 84, 90, 108, 134, 135, 185, 190, 212, 222, 251, 270, 279, 295, 309, 314, 325, 340, 352, 382, 382, 418, 439, 465, 491, 560, 640, 669, 670, 713, 756, 773], "highest_polar_longitudinal_frequency_cm-1": 774}, "ground_state": {"method": "r²SCAN", "program": "dft", "energy_above_hull_meV_per_atom": 80, "magnetic_order": "none"}, "notes_on_the_results": {"notes": ["The static permittivity is too unsure to count as a result. A vibration at Γ is imaginary, at 52i cm⁻¹, so in r²SCAN the crystal would distort, unless zero-point motion or heat holds it. The ions' response holds only at a minimum. Moving the atoms along the vibration at 52i cm⁻¹ would lower the space group to Cc. From the electrons and the real vibrations alone, the static permittivity would be 14.0 along b, and from 12.9 to 16.6 in the plane of a and c, with a mean of 14.5. That leaves out a polar vibration that came out imaginary or at zero, so a real crystal's value may be far higher for a field along that vibration's dipole.", "The lowest optical vibration's kinetic energy is 90% O, and the highest one's 91% O.", "By site, the lowest vibration's kinetic energy is 33% O3, 28% O1 and 24% O2.", "The structure's symmetry forbids piezoelectricity."], "on_the_method": {"known_error": "In our tests against measurements, in r²SCAN, electronic permittivities under 5, in transition metals' compounds, were typically 10% off (4 crystals)."}}, "run_times": {"this_property": ["r²SCAN DFPT Γ-point phonons, permittivity and Born charges with their ground state (22 atoms, 36 k-points, further k-points of its own for the field's response): 72 s on 16 vCPUs (Intel Xeon)."]}}